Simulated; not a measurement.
{"defect": "a dangling bond on Ge, backed by two Si and one Ge", "passivant": "F", "place": "1.4 Å into the Si₀.₅Ge₀.₅ from interface 1, relaxed Si₀.₅Ge₀.₅(001) under SiO₂", "stack": "SiO₂ on relaxed Si₀.₅Ge₀.₅(001)", "series": ["one dangling bond's passivants (at H107, a dangling bond on Ge, backed by two Si and one Ge) in a stack of SiO₂ on relaxed Si₀.₅Ge₀.₅(001), by the passivant", "F on the dangling bonds in a stack of SiO₂ on relaxed Si₀.₅Ge₀.₅(001)", "F, at the dangling bond that H107 leaves in a stack of SiO₂ on relaxed Si₀.₇₅Ge₀.₂₅(001), and in stacks of the same bonding, by the channel's share of Ge"], "model": "The clean cell has 212 atoms and is 11.1 × 11.1 Å in the plane. It repeats 18 Å of Si₀.₅Ge₀.₅ and 12 Å of amorphous SiO₂, with no vacuum. In the plane the Si₀.₅Ge₀.₅ has r²SCAN's lattice constant (a = 5.550 Å). The alloy is ordered, but its atoms that bond to the film's anions are all Si, and those that bear H are Ge. Its band edges are those of a 16-atom cell, which in r²SCAN lay within 0.06 eV (about 10% of the gap) of the mean of six random 64-atom ones. The film is one small, fully bonded network of about 2.2 g/cm³, which stands in for the glass. The channel's atoms with one, two and three bonds to O number 5, 2 and 1 at interface 1, and 4, 3 and 2 at interface 2. The cell is one of 48 networks that were annealed by switching bonds under a model of springs, with four H atoms on chosen sorts of site. The learned potential PET-MAD relaxed the lowest, and r²SCAN chose among eight for a low energy, a clean gap, a small field in the channel and a usual density. The cell was aged until 47 anneals and pushes with PET-MAD proposed nothing that r²SCAN put 0.01 eV lower. r²SCAN then relaxed its atoms and its period. A real interface has many local structures, and this is only one.", "method": "Plane-wave PAW DFT in our DFT code, with waves that fade out about a cutoff of 510 eV and end at 561, the one k-point (¼, ¼, ¼) and 0.01 eV of Gaussian smearing. The meta-GGA r²SCAN and the screened hybrid HSE06 each relaxed all the atoms, at a fixed lattice. The learned potential PET-MAD, which knows no charge, relaxed 12 starts of the bare defect and 40 with the passivant, and proposed their forms. Rough neutral single points, and then the relaxed states' orbitals, suggested which charges could be stable with the Fermi level between about -1.6 and 2.5 eV on HSE06's scale below. No charge past ±4 was tried, nor past ±2 in a cell that differs from the clean one only by an O atom or an added H. r²SCAN relaxed the likeliest forms, and any that were built by rule, with the charge +1, 0 or −1 when bare and 0 with the passivant. In each charge that the passivated one held, it also relaxed any new form among the lowest two that another learned potential found from those forms and 32 or more distortions. For the passivated defect that search had two rounds, whose starts and forms are counted together, repeats included. The second had more and other distortions, and handed up to twice as many forms to r²SCAN. HSE06 relaxed the lowest of them, and further starts. Each charge's lowest state was then solved again with a free spin and a search for lower electronic states. A charge counts only if it stays at the defect, and its periodic images are removed by this study's own solution of Komsa and Pasquarello's model for layered dielectrics. The single points are only of the charges that HSE06 holds. So small a cell can't show a shallow level. A layer's band edges are calculated apart, in the same functional on a k-mesh, and lined up by the potential at its inner atoms. They are the bulk material's, and lack a thin layer's confinement, though a monolayer's are those of the lone sheet. A crystal's have r²SCAN's shift from spin–orbit coupling, which nothing else has, and a glass's lie in the tails of its bands. No energy has vibrations or temperature.", "known_errors": "Against 10 measured activation energies of H₂'s reaction with dangling bonds and of the H's loss, with zero-point terms, HSE06 was 0.35 eV off on average (16% of their size). That missed our marks, but beat predicting no change between like cases. The others' mean misses were: HISS 0.36 eV (17%), r²SCAN 0.39 eV (18%). At the Si and Ge of a channel, its barriers counted from H₂ in the gas were on average 0.33 eV too low (21%), and its energies to free an H atom 0.48 eV too high (18%). Some of the measured barriers count from H₂ dissolved in the oxide, which could move that first error by 0.1 eV (6%) either way. Those are all in Si, SiGe, SiC or SiO₂, and no other material's, passivant's or step's energy was checked. r²SCAN's anharmonic X–H stretches were on average 2.6% from 12 measured ones, some of them on free surfaces. That failed our check, as it did no better between like cases than predicting no change. Against 10 measured levels of dangling bonds at Si and SiC under SiO₂, HSE06 was 0.58 eV off on average (28% of the gap). That failed our check, as it did no better between like cases than predicting no change. On Si its +1/0 levels were on average 0.31 eV too low (28%), and its 0/−1 levels 0.13 eV too high (12%). On SiC those of a C adatom over a second-layer C, which may not be the measured centre, were 2.01 eV too high (62%). Against 46 measured levels of main-group defects in bulk crystals, placed in the middle of such stacks' channels, HSE06 gave a value for 43, and was 0.13 eV off on average (7% of the gap). That missed our marks, but beat predicting no change between like cases. Against 24 measured levels of transition metals placed likewise, HSE06 was 0.18 eV off on average (13% of the gap). That passed our check. Against 9 measured levels in insulators, which are less surely assigned, HSE06 gave a value for 7, and was 0.54 eV off on average (8% of the insulator's calculated gap), mostly too low. That missed our marks, but beat predicting no change between like cases. Against 36 measured valence offsets at insulators, HSE06 was 0.73 eV off on average (36% of their size), mostly too low. That missed our marks, but beat predicting no change between like cases. HSE06's isotropic hyperfine couplings were a median of 22% from 9 measured ones. That missed our marks, but beat predicting no change between like cases. This stack's HSE06 barrier for electrons from Si₀.₅Ge₀.₅ into amorphous SiO₂, as a mean over its interfaces, is 0.82 eV (27%) under one laboratory's measurement. A 4×4 k-mesh moved r²SCAN's formation energies of seven defects by up to 0.03 eV (about 1%) in a stack on Si that is 12 Å wide, and a Si vacancy's by 0.18 eV (about 5%) in one of 11 Å. The search for forms had one round unless the method says two, and it can miss a lower one, above all in a glass. After one round, a harder search put some charge over 0.1 eV lower in r²SCAN in 18 of 70 random defects, by 0.55 eV on average (19% of those formation energies) and up to 1.3. After two, a third round did so in 8 of 50 others, by 0.47 eV on average (23% of those formation energies) and up to 1.0. A state with fewer than two unpaired electrons had our DFT code's light search for lower electronic states, and its standard one lowered none of 180 such states. In 139 defects, VASP's r²SCAN levels on the same structures differed by 0.02 eV on average (0.8% of the first layer's HSE06 gap). In 73 cases drawn at random, a wider search from another seed found a passivated form over 0.1 eV lower in r²SCAN for 21, by up to 3.44 eV (74% of its binding energy). In 69 cases, VASP's r²SCAN binding energy on the same structures differed by 0.03 eV on average (0.5%).", "notes": ["The stack was built round an H atom at this site, so a larger passivant may have less room than one that was there as the insulator grew.", "In each charge the search preferred forms in which the passivant stays as a cap on that atom. One with other bonds can be lower.", "The lone interstitial: In HSE06's charge +1 it brings the new bonds Si53–F213 and Si62–F213. In HSE06's charge −1 it brings the new bond Si53–F213.", "With the passivant: No other charge was run, as no form had an orbital at the defect that could take one in that range. This cell can't show a shallow level."], "conventions": "Edges, levels and orbitals count from each functional's own valence edge of Si₀.₅Ge₀.₅, where that layer comes nearest to the bare defect, though a lone interstitial inside that layer counts from the edge at its own place. A built-in field makes that edge vary with depth, which moves any energy that changes the charge. A binding energy is what it takes to remove the passivant, and a reaction energy is negative where passivation gives energy off. An energy at an edge or at mid-gap has the Fermi level there in Si₀.₅Ge₀.₅, and each defect in its lowest held charge. Atoms keep their numbers in the clean stack, added ones follow those, and z runs across the layers. Each near atom is at its periodic image nearest the defect, so a bond may cross the cell's edge. An IAO charge is an atom's charge in our DFT code's intrinsic atomic orbitals.", "band_edges_eV": {"HSE06": {"Si₀.₅Ge₀.₅": {"valence": 0.0, "conduction": 0.93}, "amorphous SiO₂": {"valence": -4.28, "conduction": 3.19}}, "HISS": {"Si₀.₅Ge₀.₅": {"valence": 0.0, "conduction": 1.18}, "amorphous SiO₂": {"valence": -4.83, "conduction": 3.71}}, "TASK": {"Si₀.₅Ge₀.₅": {"valence": 0.0, "conduction": 0.9}, "amorphous SiO₂": {"valence": -4.03, "conduction": 4.47}}, "r²SCAN": {"Si₀.₅Ge₀.₅": {"valence": 0.0, "conduction": 0.6}, "amorphous SiO₂": {"valence": -3.65, "conduction": 2.71}}, "G₀W₀ from HSE06, in the bulk crystal, on HSE06's scale, with no like correction to the defect's levels": {"known_error": "G₀W₀'s edges aren't shown to be better than the hybrids'. It has no vertex terms or vibrations, its gap of Si is 1.41 eV, or 26% over the 1.12 measured at room temperature, and a start from r²SCAN made seven crystals' gaps 6 to 15% narrower.", "Si₀.₅Ge₀.₅": {"valence": -0.55, "conduction": 0.62}}}, "binding_energy_eV": {"against a free F atom": {"with both in charge 0": {"HSE06": 4.52, "HISS": 4.62, "r²SCAN": 4.71}, "at the valence edge": {"HSE06": 4.48, "HISS": 4.49, "r²SCAN": 4.71}, "at mid-gap": {"HSE06": 4.52, "HISS": 4.62, "r²SCAN": 4.71}, "at the conduction edge": {"HSE06": 4.2, "HISS": 4.33, "r²SCAN": 4.49}}, "against interstitial F, as found at one place 8.8 Å into the Si₀.₅Ge₀.₅": {"at the valence edge, where HSE06 gives that the charge +1": {"HSE06": 1.38, "r²SCAN": 1.59}, "at mid-gap, where HSE06 gives that the charge +1": {"HSE06": 1.88, "r²SCAN": 1.81}, "at the conduction edge, where HSE06 gives that the charge −1": {"HSE06": 1.13, "r²SCAN": 1.28}}}, "reaction_energy_at_mid-gap_eV": {"exchanging atoms with F₂ molecules": {"HSE06": -3.74, "HISS": -3.97, "r²SCAN": -3.86}, "from HF, giving off 1/2 H₂": {"HSE06": -0.83, "HISS": -0.93, "r²SCAN": -1.04}}, "effect on the gap of Si₀.₅Ge₀.₅": {"bare, it has a deep level in the gap; with the passivant, it is neutral across the gap": ["HSE06", "HISS", "r²SCAN"]}, "lowest_held_charges_as_the_Fermi_level_rises_through_that_gap": {"bare": {"HSE06": ["+1", "0", "−1"], "HISS": ["+1", "0", "−1"], "TASK": ["0", "−1"], "r²SCAN": ["0", "−1"]}, "passivated": {"HSE06": ["0"], "HISS": ["0"], "r²SCAN": ["0"]}}, "charge_transition_levels_eV": {"bare": {"+1/0": {"HSE06": 0.03, "HISS": 0.14, "TASK": -0.24, "r²SCAN": -0.22}, "0/−1": {"HSE06": 0.61, "HISS": 0.89, "TASK": 0.51, "r²SCAN": 0.37}}, "passivated": "No deep level was found."}, "agreement_of_the_functionals": {"spread_of_the_binding_energy_at_mid-gap": "0.19 eV, or 4% of HSE06's binding energy", "all_give_the_reaction_with_the_elements_one_sign": true, "all_give_one_effect_on_the_gap": true}, "bare_at_mid-gap_in_HSE06": [{"charge": "0", "net_spin_moment_mu_B": 1, "atoms": [{"atom": "Ge100", "bonds_angstrom": {"Si92": 2.366, "Si97": 2.428, "Ge93": 2.439}, "bond_angles_degrees": [100.7, 109.2, 119.4], "iao_charge": -0.04, "iao_charge_in_the_clean_stack": 0.01}], "largest_move_of_a_host_atom_angstrom": {"within 5 Å": 0.09, "beyond": 0.07}, "hirshfeld_spins": {"Ge100": 0.52}, "hyperfine_couplings_MHz": [{"atom": "Ge100", "isotope": "Ge-73", "isotropic": -144.2, "principal_values": [-197.7, -117.5, -117.4]}, {"atom": "Si83", "isotope": "Si-29", "isotropic": -34.2, "principal_values": [-39.3, -32.4, -31.0]}, {"atom": "Si97", "isotope": "Si-29", "isotropic": -18.9, "principal_values": [-26.8, -15.4, -14.4]}, {"atom": "Ge77", "isotope": "Ge-73", "isotropic": -14.3, "principal_values": [-18.1, -12.5, -12.2]}], "localised_orbitals": [{"eV": -0.28, "spin": "up", "filling": 1.0, "share_on_the_near_atoms": 0.72, "largest_shares": {"Ge100": 0.38, "Ge93": 0.06, "Si92": 0.06}}, {"eV": 1.0, "spin": "down", "filling": 0.0, "share_on_the_near_atoms": 0.65, "largest_shares": {"Ge100": 0.32, "Si92": 0.06, "Ge93": 0.05}}], "included_correction_for_periodic_images_eV": 0.0}], "passivated_in_HSE06": [{"charge": "0", "net_spin_moment_mu_B": 0, "atoms": [{"atom": "F213", "bonds_angstrom": {"Ge100": 1.758}, "iao_charge": -0.53}, {"atom": "Ge100", "bonds_angstrom": {"F213": 1.758, "Si92": 2.362, "Si97": 2.436, "Ge93": 2.455}, "bond_angles_degrees": [98.8, 101.6, 104.7, 109.9, 118.0, 120.9], "iao_charge": 0.48, "iao_charge_in_the_clean_stack": 0.01}], "new_bonds_angstrom": {"Ge100–F213": 1.76}, "largest_move_of_a_host_atom_angstrom": {"within 5 Å": 0.17, "beyond": 0.09}, "included_correction_for_periodic_images_eV": 0.0, "near_atoms_angstrom": {"F213": [0.0, -0.27, 0.84], "Ge100": [0.0, 0.27, -0.84], "Si92": [-1.08, -1.54, -1.91], "Si97": [-1.71, 2.0, -0.67], "O195": [-1.88, 1.88, 0.98], "O183": [0.64, 2.57, 1.14], "Ge93": [2.06, 1.22, -1.75], "O201": [2.74, -1.57, 0.76], "O156": [1.55, -0.37, 2.85], "Si117": [-0.77, 2.58, 1.93], "Si99": [-2.85, -2.28, -0.5], "O182": [-2.65, -2.42, 1.13], "Si123": [2.93, -0.94, 2.24], "O165": [-0.5, 2.02, 3.39], "Si83": [-2.29, -0.15, -3.35], "Ge82": [0.59, 2.65, -3.16], "Si124": [0.7, -1.12, 4.01], "O185": [0.28, -2.6, 3.5], "O203": [-0.6, -0.32, 4.49]}}], "higher_forms_with_the_passivant": {"charge 0": {"r²SCAN": [{"eV_higher": 0.82, "net_spin_moment_mu_B": 0, "new_bonds_angstrom": {"Si98–O183": 1.63, "Ge100–F213": 1.77, "Si117–Si128": 2.41}, "broken_bonds_angstrom": {"Si98–Si128": 3.1, "Si117–O183": 3.2}}, {"eV_higher": 2.02, "net_spin_moment_mu_B": 0, "new_bonds_angstrom": {"Ge89–O195": 1.83, "Si97–Si117": 2.33, "Ge100–F213": 1.77}, "broken_bonds_angstrom": {"Ge89–Si97": 3.05, "Si117–O195": 3.37}}]}}, "run_times": ["r²SCAN relaxation in our DFT code, 38 runs (211 to 213 atoms): 49 to 928 s each on 16 vCPUs (AMD EPYC, AMD EPYC 9755, AMD EPYC 9R45, Intel Xeon, Intel Xeon 6975P-C).", "search of the defect's forms with the learned potential PET-MAD, 5 runs (211 to 213 atoms): 132 to 301 s each on 16 vCPUs (AMD EPYC, Intel Xeon).", "r²SCAN single point with a search for lower states in our DFT code, 7 runs (211 to 213 atoms): 142 to 383 s each on 16 vCPUs (AMD EPYC, Intel Xeon).", "r²SCAN rough single points on the proposed forms in our DFT code, 9 runs (211 to 213 atoms): 31 to 260 s each on 16 vCPUs (AMD EPYC, Intel Xeon, Intel Xeon 6975P-C, Intel Xeon Platinum 8259CL).", "HSE06 relaxation in our DFT code, 6 runs (212 to 213 atoms): 252 to 2,204 s each on 16 vCPUs (AMD EPYC, Intel Xeon).", "HSE06 single point with a search for lower states in our DFT code, 3 runs (212 to 213 atoms): 34 to 36 s each on one H100.", "HSE06 relaxation in our DFT code, 3 runs (211 atoms): 19 to 25 s each on one H200.", "HSE06 single point with a search for lower states in our DFT code, 3 runs (211 atoms): 31 to 44 s each on one H200.", "HISS single point with a search for lower states in our DFT code, 3 runs (211 atoms): 619 to 1,422 s each on 32 vCPUs (Intel Xeon).", "HISS single point with a search for lower states in our DFT code (212 atoms): 56 s on one H200.", "TASK single point with a search for lower states in our DFT code, 4 runs (211 to 212 atoms): 108 to 232 s each on 16 vCPUs (AMD EPYC, Intel Xeon).", "r²SCAN relaxation in our DFT code, 4 runs (212 atoms): 11 to 13 s each on one H100.", "relaxations with a learned potential, and not DFT, 8 runs (212 to 213 atoms): 2 to 11 s each on one shared H100.", "r²SCAN single point with a search for lower states in our DFT code, 2 runs (212 to 213 atoms): 12 to 13 s each on one H100.", "HSE06 relaxation in our DFT code (212 atoms): 14 s on one H100.", "HISS single point with a search for lower states in our DFT code (212 atoms): 48 s on one H100.", "HSE06 single point with a search for lower states in our DFT code, 2 runs (213 atoms): 940 to 1,132 s each on 32 vCPUs (AMD EPYC 9755)."]}